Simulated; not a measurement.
{"formula": "In2GaBi", "space_group": "P2_1/m", "property": "orbital make-up of the electronic states", "method": {"name": "r²SCAN+rVV10, with Löwdin's projections of the states", "program": "our DFT code", "known_error": "In our tests on 61 crystals, our DFT code and VASP agreed within 0.05 eV on a centre and 1 point on a share nine times in ten, but another choice of orbitals often changes a share by 10 to 60% of itself, and typically moves a centre by 0.1 eV, or by 0.3 for an early metal's d and 0.7 for a metal's p."}, "notes": ["Our DFT code projects the states on free atoms' orbitals, made orthogonal by Löwdin's method, and our own script averages over energy, so counts and shares are approximate.", "A shell's centre is the mean energy of the middle 80% of its filled states, over all its element's atoms, and its marks are the means around their 10% and 90% points. Its count includes its share of the bonds, so a formally empty shell has one too.", "Energies are from the Fermi level, and states are counted down to −17 eV. A shell may have gaps between its marks, so its centre is a mean and needn't be a level. Weight in a distant band can pull a mark far out, and the centre too.", "Densities of states are of both spins, and are converged to about 5%, except beside narrow peaks and in dips. Those at the Fermi level are averaged over about 0.1 eV, so beside a steep edge they take in its tail.", "The rest of the states lies in shells that aren't named, such as most elements' outer s, or in no orbital, as between the atoms.", "These states are calculated without spin–orbit coupling, which would split Bi 6p and In 5p."], "caution": "The crystal's structure or ground state is in some doubt; see the notes after the results.", "values": {"filled_shells": {"In 5s": {"electrons_per_atom": 1.2, "centre_eV": -4.95, "lower_mark_eV": -8.5, "upper_mark_eV": -1.4}, "In 5p": {"electrons_per_atom": 1.8, "centre_eV": -3.52, "lower_mark_eV": null, "upper_mark_eV": -0.5}, "Ga 4s": {"electrons_per_atom": 1.3, "centre_eV": -5.69, "lower_mark_eV": -9.1, "upper_mark_eV": -1.7}, "Ga 4p": {"electrons_per_atom": 2.0, "centre_eV": null, "lower_mark_eV": null, "upper_mark_eV": -0.6}, "Bi 6s": {"electrons_per_atom": 1.8, "centre_eV": -10.67, "lower_mark_eV": -12.4, "upper_mark_eV": -4.7}, "Bi 6p": {"electrons_per_atom": 3.0, "centre_eV": -2.72, "lower_mark_eV": -6.8, "upper_mark_eV": -0.6}}, "states_at_the_fermi_level_per_eV_per_atom": 0.46, "mean_states_per_eV_per_atom_in_ranges_from_the_fermi_level": {"−1.5 to 0 eV": 0.49, "−0.3 to 0 eV": 0.46, "0 to 0.3 eV": 0.42, "0 to 1.5 eV": 0.43}, "shares_at_the_fermi_level_percent": {"In 5p": 37, "Bi 6p": 27, "Ga 4p": 17, "In 5s": 9, "Ga 4s": 5, "Bi 6s": 2, "the rest": 2}, "states_at_the_fermi_level_per_eV_per_atom_of_its_element": {"In 5s": 0.085, "In 5p": 0.34, "Ga 4s": 0.087, "Ga 4p": 0.31, "Bi 6s": 0.039, "Bi 6p": 0.5}}, "structure": {"cell": {"a": 4.496, "b": 5.153, "c": 8.99, "beta": 97.39}, "sites": [["In", "2e", -0.0923, 0.25, 0.0863], ["In", "2e", 0.3982, 0.25, 0.8228], ["Ga", "2e", 0.4217, 0.25, 0.2942], ["Bi", "2e", 0.8352, 0.25, 0.5646]], "relaxed_in": "r²SCAN+rVV10", "starting_structure": "a calculated one from the Alexandria database"}, "ground_state": {"method": "r²SCAN+rVV10", "program": "our DFT code", "energy_above_hull_meV_per_atom": 78, "magnetic_order": "none"}, "notes_on_the_results": {"notes": ["Part of Ga 4p lies far down, among the s bands, which pull its lower mark down to −9.9 eV, and can pull its centre too, which comes out at −3.41 eV, so neither is given as a value.", "Part of In 5p lies far down, among the s bands, which pull its lower mark down to −8.7 eV, so that isn't given as a value.", "Within 1.5 eV of the Fermi level the density of states, per eV and atom and averaged over about 0.1 eV, is highest (0.53) at −0.45 eV. Within 1.5 eV of the Fermi level it is lowest (0.38) at +0.35 eV.", "The remaining notes are on the crystal's structure and ground state.", "The crystal's relaxation moved far from the starting structure."]}, "run_times": {"this_property": ["Our DFT code, r²SCAN+rVV10 single point with density of states (8 atoms, 224 k-points, 1,560-point k-mesh for the density of states): 68 s on 16 vCPUs (Intel Xeon)."]}}